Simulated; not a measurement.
{"formula": "PbSe", "space_group": "Fm-3m", "property": "spin–orbit splittings at the band edges", "method": {"name": "r²SCAN with spin–orbit coupling", "program": "dft", "known_error": "In our tests on 11 semiconductors with no atom heavier than tellurium, r²SCAN's split-off energies were typically 5% under the measured ones (in Carrier and Wei, arXiv:cond-mat/0403409), while its gaps are usually too narrow, and its spin splittings have had only one test against measurement (Sakano et al., arXiv:1205.3005)."}, "notes": ["The bands, and so the gap, were made self-consistent with spin–orbit coupling, with no atom moved.", "The remaining notes are on the crystal's structure and ground state.", "Without spin–orbit coupling, the gap in r²SCAN+rVV10 of a compound of Pb, Bi or Po can be far wider than the real one, as it is in PbTe and Bi₂Te₃.", "With spin–orbit coupling a gap in r²SCAN+rVV10 is usually too narrow, so it needn't be nearer the real one than the gap without."], "structure": {"cell": {"a": 6.139}, "sites": [["Pb", "4a", 0, 0, 0], ["Se", "4b", 0.5, 0.5, 0.5]], "relaxed_in": "r²SCAN+rVV10", "starting_structure": "a calculated one from the Materials Project"}, "values": {"r²SCAN_gap_without_the_coupling_eV": 0.6, "r²SCAN_gap_with_the_coupling_eV": 0.0}, "measured": ["The measured band gap is 0.145 eV, at 4.2 K, by magneto-optical Landau-level spectroscopy, on a film, taken here to be of the form with space group Fm-3m (Krizman et al., arXiv:1810.10490, 2018).", "A measured gap includes the effects of vibrations and of spin–orbit coupling, which usually narrow it, and an optical one is lower again by the exciton's binding. Where the gap is indirect, a value that isn't said to be direct or indirect may be the lowest direct gap.", "Measured: band gap 0.27 eV (powder, diffuse reflectance).", "Measured: band gap 0.26 eV (halite, 298 K).", "Measured: band gap 0.27 eV (halite)."], "ground_state": {"method": "r²SCAN+rVV10", "program": "dft", "energy_above_hull_meV_per_atom": 0, "magnetic_order": "none"}, "notes_on_the_results": {"notes": ["With the coupling any gap is under 0.05 eV in this functional, so there are no band edges to tell of.", "HSE06 with the coupling keeps a gap, of 0.15 eV.", "The remaining notes are on the crystal's structure and ground state.", "The crystal's relaxation began in space group Pnma with 8 atoms in the primitive cell, and ended within 0.03 Å of the higher symmetry of space group Fm-3m.", "An estimate puts this formula's other structure higher. It rests on a stored DFT result in the DFT code's r²SCAN+rVV10."]}, "run_times": {"this_property": ["r²SCAN single point, 2 runs (2 atoms): 1 s (9×9×9 k-mesh) and 2 s (6×6×6 k-mesh) on 4 vCPUs (AMD EPYC).", "r²SCAN single point with band energies, 2 runs (2 atoms, 7×7×7 k-mesh): 1 s (bands at 3 k-points) and 2 s (bands at 73 k-points) on 4 vCPUs (AMD EPYC).", "r²SCAN+SOC single point with band energies (2 atoms, 6×6×6 k-mesh, with a search for the band edges): 7 s on 4 vCPUs (AMD EPYC).", "Together these used 52 vCPU-seconds."]}}